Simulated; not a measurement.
{"material": "GdB₆ on 6H-SiC(0001)", "family": "contacts to silicon carbide", "design": {"semiconductor": "6H-SiC", "face": "(0001)", "contact": "GdB6"}, "name": "GdB₆ on 6H-SiC(0001)", "semiconductor": "6H-SiC", "semiconductor_face": "(0001)", "contact": "GdB6", "contact_structure": "relaxed from COD 1009053", "contact_space_group": "Pm-3m", "spin": "none, so any magnetic order is left out", "terminating_element": null, "segregated_element": null, "method": "Periodic cells of alternating semiconductor and contact, each with two interfaces and its own orientation of the contact, which takes the strain. The learned potential PET-MAD chose each cell's endings and arrangement. Our DFT code then relaxed all but the semiconductor's middle in r²SCAN (PAW, 480 eV). A barrier joins r²SCAN's Fermi level to the bulk's HSE06 band edges through the electrostatic potential in that middle, with spin–orbit coupling in the valence edge. It is the named face's, and the interface energy is the mean of that face's and the opposite one's. The interface energy is against the bulk semiconductor and the strained contact, whose strain energy is the learned potential's, at the chemical potentials given, which are in the middle of any range that is left free, and against the pure element for any added atoms. That with no reservoir has each cell at the potentials that favour it least, of those that the two crystals allow. A relaxation has settled once its forces are under 0.12 eV/Å and the next step promises under 0.03 eV, or once they are under 0.35 eV/Å and two steps have gained under 0.03 eV.", "check_against_measurements": {"summary": "This method failed its comparison with measurements on such contacts. Against 8 published barriers of cleanly laid or reacted contacts on bare 6H-SiC, it was 0.39 eV off (root mean square), and 0.18 eV too high on average. Seven more, on oxygen-covered 3C-SiC, were 0.71 eV too low. Over all 15, the difference between two contacts was 0.51 eV off, which is worse than the 0.41 eV of predicting none, and had the right sign in only 12 of 23 pairs that differ by 0.2 eV or more. Most compounds, and interface energies, are unchecked. The calculated gaps are 0.11 to 0.14 eV under the measured ones in Hara's thesis (Kyoto University). So these values are this method's, and aren't known to be a real contact's.", "properties": {}}, "known_limit": "Where our DFT code holds a lanthanide's 4f shell in the core, it uses pslibrary's PAW files with an added f projector. That projector was set by agreement with VASP, so a repeat in VASP isn't wholly independent.", "notes": ["with one cell, the barrier is that of the arrangement found, and another search could give a different one", "on this polar face the barrier is rough, as the potential's slope in the semiconductor's middle is followed in a straight line to the face", "the 4f electrons of Gd are held in the core, as for a trivalent atom", "every interface is clean and at 0 K; the search lets the outer 3 to 4 Å of each crystal mix, which for a reactive metal can take up most or all of the contact, as that may be only 11 Å thick", "the search is short and can miss the lowest arrangement, and the barriers have no image lowering or band bending", "the k-mesh is shifted to leave out the zone's centre, so states at a band's very edge aren't sampled; a negative barrier means that the Fermi level lies in the band, and its size is rough", "VASP supplied the band edges' small steps from the k-mesh to the true extrema, and the spin–orbit shift", "the learned potential was given Y in place of Gd", "the search could add or remove outer atoms, so the element that meets the contact needn't be the one that usually ends this face"], "electron_barrier_eV": 0.17, "hole_barrier_eV": 2.74, "hse06_band_gap_eV": 2.91, "interface_energy_J_per_m2": 2.19, "interface_energy_with_no_reservoir_J_per_m2": 2.26, "values_are": "means over the cells", "cells_without_a_result": 0, "barrier_standard_error_eV": 0.27, "barrier_standard_error_is": "from the 0.27 eV by which such a contact's cells usually scatter", "chemical_potentials_against_the_elements_eV": {"Si": -0.36, "C": -0.36, "Gd": -1.75, "B": -0.29}, "cells": [{"contact_face": "(111)", "contact_strains_percent": [6.3, 6.3], "area_angstrom2": 32.8, "formula": "C36B37Gd6Si36", "electron_barrier_eV": 0.17, "hole_barrier_eV": 2.74, "interface_energy_J_per_m2": 2.19, "rough_electron_barrier_at_the_opposite_face_eV": 2.68, "k_mesh": [6, 6, 1], "largest_force_eV_per_angstrom": 0.157, "relaxation_settled": true, "thickest_mixed_layer_angstrom": 0.0, "contact_atoms": 43, "contact_atoms_over_3.6_angstrom_from_the_semiconductors": 28, "structure_from_the_learned_potential": {"lattice_angstrom": [[6.153, 0.0, 0.0], [-3.077, 5.329, 0.0], [0.042, 2.0, 36.744]], "species": ["B", "B", "B", "B", "B", "B", "Gd", "B", "B", "B", "Gd", "B", "B", "B", "C", "C", "C", "C", "Si", "Si", "Si", "Si", "C", "C", "C", "C", "Si", "Si", "Si", "Si", "C", "C", "C", "C", "Si", "Si", "Si", "Si", "C", "C", "C", "C", "Si", "Si", "Si", "Si", "C", "C", "C", "C", "Si", "Si", "Si", "Si", "C", "C", "C", "C", "Si", "Si", "Si", "Si", "C", "C", "C", "C", "Si", "Si", "Si", "Si", "C", "C", "C", "C", "Si", "Si", "Si", "Si", "C", "C", "C", "C", "Si", "Si", "Si", "Si", "B", "B", "B", "B", "Gd", "B", "B", "B", "B", "B", "B", "Gd", "B", "B", "B", "B", "B", "B", "Gd", "B", "B", "B", "B", "B", "B", "Gd", "B", "B", "B"], "cartesian_positions_angstrom": [[-0.654, 1.403, -15.318], [1.514, 5.168, -15.316], [3.7, 1.398, -15.305], [0.626, 2.137, -14.464], [1.529, 3.707, -14.449], [2.445, 2.136, -14.434], [-1.514, 4.443, -14.214], [2.432, 3.184, -13.026], [1.527, 1.624, -13.029], [0.635, 3.176, -13.031], [4.621, 0.883, -12.722], [3.585, 3.852, -11.908], [1.532, 0.289, -11.909], [-0.514, 3.851, -11.909], [4.614, 0.886, -10.407], [3.132, 3.584, -10.386], [-0.057, 3.584, -10.388], [1.538, 0.822, -10.388], [3.091, 1.765, -9.83], [1.537, 4.457, -9.83], [-0.017, 1.766, -9.831], [-1.539, 4.439, -9.642], [3.071, 1.777, -7.896], [1.537, 4.436, -7.896], [0.003, 1.778, -7.896], [-1.54, 4.44, -7.789], [1.537, 2.664, -7.265], [3.088, 0.006, -7.242], [6.139, 0.006, -7.242], [4.614, 2.649, -7.243], [-0.007, 0.003, -5.339], [4.614, 2.658, -5.34], [3.081, 0.003, -5.339], [1.537, 2.664, -5.351], [1.537, 4.439, -4.724], [3.075, 1.777, -4.724], [-1.539, 4.44, -4.732], [0.0, 1.777, -4.724], [1.538, 4.441, -2.831], [3.077, 1.776, -2.831], [-1.538, 4.441, -2.831], [0.0, 1.776, -2.831], [0.0, 3.553, -2.204], [1.538, 0.888, -2.204], [3.077, 3.553, -2.204], [4.615, 0.888, -2.204], [0.0, 3.553, -0.317], [1.538, 0.888, -0.317], [3.077, 3.553, -0.317], [4.615, 0.888, -0.317], [0.0, 0.0, 0.314], [4.615, 2.664, 0.314], [3.077, 0.0, 0.314], [1.538, 2.664, 0.314], [0.0, 0.0, 2.206], [4.615, 2.664, 2.206], [3.077, 0.0, 2.206], [1.538, 2.664, 2.206], [0.0, 3.553, 2.831], [1.538, 0.888, 2.831], [3.077, 3.553, 2.831], [4.615, 0.888, 2.831], [-0.002, 3.553, 4.722], [1.538, 0.891, 4.736], [3.078, 3.553, 4.722], [4.615, 0.888, 4.726], [1.538, 4.438, 5.334], [3.083, 1.781, 5.348], [-1.539, 4.438, 5.344], [-0.006, 1.781, 5.349], [1.538, 4.433, 7.227], [-1.539, 4.439, 7.242], [3.091, 1.786, 7.255], [-0.012, 1.785, 7.257], [1.539, 2.655, 7.84], [-0.001, 5.329, 7.837], [3.076, 5.328, 7.842], [-1.537, 2.686, 7.921], [-0.001, 5.324, 9.718], [1.54, 2.614, 9.731], [3.071, 5.318, 9.726], [-1.537, 2.717, 9.913], [1.528, 4.446, 10.263], [3.11, 1.729, 10.404], [-0.03, 1.728, 10.401], [-1.536, 4.556, 10.518], [1.531, 2.804, 11.436], [2.491, 1.676, 12.401], [0.6, 1.658, 12.401], [1.558, 0.077, 12.428], [2.029, 4.901, 13.162], [3.741, 2.396, 13.408], [-0.628, 2.38, 13.404], [-1.506, 3.967, 13.408], [-0.589, 3.431, 14.785], [4.649, 1.878, 14.84], [3.759, 3.436, 14.859], [1.979, 1.004, 15.067], [0.683, 4.161, 15.612], [4.64, 0.41, 15.68], [2.474, 4.161, 15.683], [2.43, 5.197, 17.066], [1.55, 3.64, 17.058], [0.641, 5.184, 17.063], [-1.096, 2.942, 17.426], [0.642, 0.602, 17.83], [1.544, 2.14, 17.834], [2.422, 0.59, 17.844], [2.426, 1.625, 19.249], [1.544, 0.08, 19.254], [0.654, 1.625, 19.259], [1.956, 4.758, 19.719], [3.725, 2.368, 20.017], [-1.525, 3.914, 20.03], [-0.636, 2.361, 20.039]]}, "structure_relaxed_in_r2scan": {"lattice_angstrom": [[6.153, 0.0, 0.0], [-3.077, 5.329, 0.0], [-0.021, 2.141, 36.969]], "species": ["B", "B", "B", "B", "B", "B", "Gd", "B", "B", "B", "Gd", "B", "B", "B", "C", "C", "C", "C", "Si", "Si", "Si", "Si", "C", "C", "C", "C", "Si", "Si", "Si", "Si", "C", "C", "C", "C", "Si", "Si", "Si", "Si", "C", "C", "C", "C", "Si", "Si", "Si", "Si", "C", "C", "C", "C", "Si", "Si", "Si", "Si", "C", "C", "C", "C", "Si", "Si", "Si", "Si", "C", "C", "C", "C", "Si", "Si", "Si", "Si", "C", "C", "C", "C", "Si", "Si", "Si", "Si", "C", "C", "C", "C", "Si", "Si", "Si", "Si", "B", "B", "B", "B", "Gd", "B", "B", "B", "B", "B", "B", "Gd", "B", "B", "B", "B", "B", "B", "Gd", "B", "B", "B", "B", "B", "B", "Gd", "B", "B", "B"], "cartesian_positions_angstrom": [[-0.624, 1.387, -15.358], [1.555, 5.161, -15.375], [3.734, 1.39, -15.36], [0.647, 2.123, -14.485], [1.549, 3.691, -14.503], [2.461, 2.121, -14.488], [-1.524, 4.43, -14.172], [2.452, 3.17, -13.068], [1.554, 1.609, -13.06], [0.648, 3.172, -13.063], [4.64, 0.846, -12.721], [3.576, 3.879, -11.934], [1.519, 0.272, -11.932], [-0.487, 3.85, -11.929], [4.615, 0.889, -10.388], [3.127, 3.584, -10.409], [-0.049, 3.583, -10.404], [1.538, 0.823, -10.408], [3.088, 1.769, -9.824], [1.541, 4.457, -9.814], [-0.011, 1.767, -9.819], [-1.54, 4.439, -9.646], [3.069, 1.777, -7.899], [1.536, 4.435, -7.894], [0.007, 1.779, -7.898], [-1.538, 4.44, -7.804], [1.538, 2.664, -7.262], [3.086, 0.006, -7.242], [6.143, 0.006, -7.247], [4.614, 2.65, -7.25], [-0.007, 0.004, -5.341], [4.614, 2.657, -5.343], [3.082, 0.003, -5.335], [1.538, 2.665, -5.347], [1.539, 4.438, -4.728], [3.075, 1.778, -4.728], [-1.54, 4.439, -4.736], [0.001, 1.777, -4.729], [1.538, 4.441, -2.831], [3.077, 1.776, -2.831], [-1.538, 4.441, -2.831], [0.0, 1.776, -2.831], [0.0, 3.553, -2.204], [1.538, 0.888, -2.204], [3.077, 3.553, -2.204], [4.615, 0.888, -2.204], [0.0, 3.553, -0.317], [1.538, 0.888, -0.317], [3.077, 3.553, -0.317], [4.615, 0.888, -0.317], [0.0, 0.0, 0.314], [4.615, 2.664, 0.314], [3.077, 0.0, 0.314], [1.538, 2.664, 0.314], [0.0, 0.0, 2.206], [4.615, 2.664, 2.206], [3.077, 0.0, 2.206], [1.538, 2.664, 2.206], [0.0, 3.553, 2.831], [1.538, 0.888, 2.831], [3.077, 3.553, 2.831], [4.615, 0.888, 2.831], [-0.002, 3.55, 4.727], [1.538, 0.89, 4.741], [3.081, 3.551, 4.722], [4.615, 0.885, 4.731], [1.542, 4.432, 5.339], [3.083, 1.781, 5.348], [-1.54, 4.436, 5.346], [-0.007, 1.778, 5.351], [1.537, 4.429, 7.234], [-1.535, 4.441, 7.246], [3.09, 1.783, 7.258], [-0.015, 1.785, 7.259], [1.538, 2.65, 7.846], [0.004, 5.327, 7.85], [3.075, 5.325, 7.85], [-1.54, 2.687, 7.933], [0.007, 5.327, 9.732], [1.533, 2.596, 9.735], [3.063, 5.32, 9.729], [-1.541, 2.725, 9.916], [1.537, 4.432, 10.283], [3.108, 1.729, 10.453], [-0.041, 1.721, 10.454], [-1.543, 4.572, 10.524], [1.536, 2.846, 11.502], [2.512, 1.706, 12.448], [0.567, 1.701, 12.445], [1.542, 0.111, 12.428], [1.516, 5.092, 13.268], [3.718, 2.471, 13.468], [-0.634, 2.475, 13.473], [-1.534, 4.043, 13.435], [-0.636, 3.557, 14.886], [4.619, 1.999, 14.926], [3.708, 3.558, 14.866], [1.482, 0.98, 15.152], [0.635, 4.311, 15.728], [4.616, 0.541, 15.781], [2.444, 4.304, 15.723], [2.446, 5.295, 17.183], [1.543, 3.754, 17.139], [0.647, 5.3, 17.18], [-1.737, 3.022, 17.559], [0.651, 0.717, 17.968], [1.54, 2.269, 17.94], [2.44, 0.719, 17.971], [2.43, 1.774, 19.388], [1.541, 0.226, 19.402], [0.649, 1.767, 19.378], [1.388, 4.706, 19.834], [3.718, 2.511, 20.19], [-1.538, 4.064, 20.2], [-0.643, 2.506, 20.181]]}}], "notes_on_the_results": {"notes": ["the search could add or remove atoms at the chemical potentials given, as if from a reservoir, and the interface energy includes what that gained; had the two crystals been their only source, with pure elements left over, the same cells would give 2.26 J/m², or less if those elements reacted in turn"]}, "run_times": ["structure search with the learned potential PET-MAD (115 atoms): 575 s on 16 vCPUs (AMD EPYC).", "r²SCAN relaxation in our DFT code (115 atoms): 694 s on 16 vCPUs (AMD EPYC).", "r²SCAN single point in our DFT code (115 atoms): 173 s on 16 vCPUs (AMD EPYC)."]}